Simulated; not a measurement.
{"formula": "Mg7NiO8", "space_group": "P4/mmm", "property": "lattice thermal conductivity", "of": {"temperature_K": 600}, "method": {"name": "the phonons' Boltzmann equation with three-phonon, four-phonon and isotope scattering but none by spins, and wave-like tunnelling between branches, on forces from r²SCAN+U", "program": "The DFT code, phono3py 4.13 and FourPhonon 1.3, with our own scripts for the force constants", "known_error": "In our test of r²SCAN near 300 K on 44 crystals that are bonded in three dimensions, it lay typically 13% above single crystals' measured values and 50% above polycrystals', and one in ten was off by a factor of 2. None of those was a metal or a magnet, or held hydrogen."}, "notes": ["The crystal is taken as perfectly ordered, and any mixing of its elements on one kind of site, as in a solid solution, would usually lower the conductivity, and greatly if their masses differ widely.", "The conductivity is a mean over directions, for the perfect lattice as it is at 0 K, whether or not that survives to this temperature.", "The force constants were fitted to the forces in 34 randomly displaced supercells, with Born charges found by perturbation theory with PBEsol+U, on the crystal as relaxed in that, with a U of 6.2 eV on Ni.", "The forces are those of the antiferromagnetic state that was calculated, at 0 K. Heat that the spins carry is left out, and so is their scattering of phonons. That scattering would lower the lattice's part, above all where the spins are disordered. In our test at 300 K, MnF₂, MnO and MnTe, and NiO and Fe₂O₃ with a U, came out at 0.7 to 1.4 times their measured conductivities, but Cr₂O₃ at 3.4 times.", "The strongest bonds set the cubic forces' share, which says little of a loosely held atom.", "The carriers' medians are weighted by the heat that each mode carries, and that of the free path needn't be the product of the other two. These medians follow whichever modes still carry the heat, so more scattering can raise them.", "Branches are counted from the lowest at each wavevector.", "The phonons' mesh has 405 wavevectors, and a listed mode's share of the heat is that of all its equivalent wavevectors together. The modes nearest Γ also stand for the longer waves that the mesh misses, so their shares, and those of the lowest frequencies, depend on the mesh.", "Tunnelling between branches is in the conductivity, and is left out of the shares of the heat and of the medians.", "The grains' walls are taken to scatter every phonon. The values by axis within one grain have the bulk crystal's tunnelling.", "This cell is nearly made up of copies of a smaller one, whose branches it folds together, so tunnelling's share isn't settled. In our test, on structures that a learned potential relaxed and with its forces, practically pure MgO, Si and AlN in cells of 16 to 64 atoms got 11 to 25% less conductivity than in their own cells, and up to 22% of it counted as tunnelling, against under 1%.", "An element's sites are numbered in the order in which the structure lists them.", "The heat capacity and the diffusivity too are the vibrations' alone.", "Wavevectors q are in the reciprocal axes of the conventional cell.", "The remaining notes are on the crystal's structure and ground state.", "In our tests on oxides of divalent Mn or Ni, the gap in r²SCAN with a U was mostly too narrow, by up to 1.8 eV.", "r²SCAN+U can choose the wrong magnetic order, or give one to a crystal that really has none."], "values": {"conductivity_W_per_m_K": 16, "conductivity_by_axis_W_per_m_K": {"a": 16, "b": 16, "c": 16}, "isotopically_pure_conductivity_W_per_m_K": 16, "conductivity_in_100_nm_grains_W_per_m_K": 9.3, "conductivity_by_axis_within_one_100_nm_grain_W_per_m_K": {"a": 9.6, "b": 9.6, "c": 8.6}, "frequency_below_which_heat_is_carried_in_100_nm_grains_cm-1": {"50%": 174, "90%": 423}, "percent_of_heat_by_the_lowest_three_branches_in_100_nm_grains": 50, "lattice_thermal_diffusivity_mm2_per_s": 3.9, "isochoric_heat_capacity_MJ_per_m3_K": 4.13, "heat_carriers": {"median_free_path_nm": 71, "median_speed_km_per_s": 5.7, "median_lifetime_ps": 13, "percent_of_heat_capacity_that_carries_half_the_heat": 0.33}, "frequency_below_which_heat_is_carried_cm-1": {"50%": 106, "90%": 360}, "percent_of_heat_by_frequency_cm-1": {"0 to 50": 10, "50 to 100": 37, "100 to 150": 20, "150 to 200": 8, "200 to 250": 4, "250 to 300": 4, "300 to 350": 6, "350 to 400": 4, "400 to 450": 2, "over 450": 4}, "percent_of_heat_by_branch": {"1": 22, "2": 41, "3": 9, "4": 4, "5": 3, "6": 1, "7 to 48": 21}, "modes_that_carry_the_most_heat": [{"branch": 1, "at": "q = (1/9, 0, 0)", "equivalent_wavevectors": 4, "frequency_cm-1": 53, "speed_km_per_s": 5.8, "lifetime_ps": 79, "percent_of_heat": 9.7}, {"branch": 2, "at": "q = (1/9, 0, 0)", "equivalent_wavevectors": 4, "frequency_cm-1": 53, "speed_km_per_s": 5.9, "lifetime_ps": 76, "percent_of_heat": 9.5}, {"branch": 2, "at": "q = (1/9, 0, 1/5)", "equivalent_wavevectors": 8, "frequency_cm-1": 71, "speed_km_per_s": 5.9, "lifetime_ps": 42, "percent_of_heat": 8.6}, {"branch": 2, "at": "q = (0, 0, 1/5)", "equivalent_wavevectors": 2, "frequency_cm-1": 48, "speed_km_per_s": 5.9, "lifetime_ps": 90, "percent_of_heat": 4.9}, {"branch": 1, "at": "q = (0, 0, 1/5)", "equivalent_wavevectors": 2, "frequency_cm-1": 48, "speed_km_per_s": 5.9, "lifetime_ps": 90, "percent_of_heat": 4.9}, {"branch": 2, "at": "q = (1/9, 1/9, 0)", "equivalent_wavevectors": 4, "frequency_cm-1": 75, "speed_km_per_s": 6.0, "lifetime_ps": 35, "percent_of_heat": 3.7}, {"branch": 2, "at": "q = (1/9, 0, 2/5)", "equivalent_wavevectors": 8, "frequency_cm-1": 107, "speed_km_per_s": 5.4, "lifetime_ps": 18, "percent_of_heat": 2.4}, {"branch": 3, "at": "q = (1/9, 0, 1/5)", "equivalent_wavevectors": 8, "frequency_cm-1": 109, "speed_km_per_s": 8.7, "lifetime_ps": 4.9, "percent_of_heat": 2.1}], "heat_capacity_weighted_anharmonic_linewidth_percent_of_frequency": 2.1, "cubic_forces_at_classical_thermal_displacements_percent_of_harmonic": 19, "four_phonon_percent_of_heat_carrying_phonons_scattering": 11, "tunnelling_percent_of_conductivity": null}, "structure": {"cell": {"a": 4.203, "c": 8.399}, "sites": [["Mg", "1a", 0, 0, 0], ["Mg", "1b", 0, 0, 0.5], ["Mg", "1c", 0.5, 0.5, 0], ["Mg", "4i", 0, 0.5, 0.2513], ["Ni", "1d", 0.5, 0.5, 0.5], ["O", "2e", 0, 0.5, 0.5], ["O", "2f", 0, 0.5, 0], ["O", "2g", 0, 0, 0.2508], ["O", "2h", 0.5, 0.5, 0.2491]], "relaxed_in": "r²SCAN+U (U = 2.4 eV on Ni)", "starting_structure": "a calculated one, made by putting other elements into a structure from the Materials Project or the Crystallography Open Database and relaxing it with the learned potential PET-OMat"}, "ground_state": {"method": "r²SCAN+U", "program": "dft", "energy_above_hull_meV_per_atom": 1, "magnetic_order": "antiferromagnetic"}, "notes_on_the_results": {"notes": ["The conductivity would be 15% higher without four-phonon scattering, and unchanged in the relaxation-time approximation.", "Our own correction for the longest sound waves, which phono3py's mesh samples poorly, gives 18% of the conductivity.", "Tunnelling isn't calculated again for the mean values without four-phonon scattering, with one isotope of each element and in grains, but is held at 1.3 W/(m K).", "By the fitted force constants, the lowest optical mode at Γ is 188 cm⁻¹, moving the atoms mostly perpendicular to c, with 53% of its kinetic energy on Ni, 29% on Mg (11% on Mg1) and 18% on O; and the lowest mode of the waves that double the cell, at Z, is 111 cm⁻¹, moving the atoms mostly perpendicular to c, with 39% of its kinetic energy on Ni, 33% on Mg (21% on Mg4 and 12% on Mg2) and 28% on O (15% on O1).", "A separate calculation of its harmonic spectrum, by frozen waves, found no imaginary mode at its own wavevectors."]}, "run_times": {"this_property": ["Drawing of randomly displaced supercells: 2 s on 4 vCPUs (AMD EPYC).", "r²SCAN+U single point, 9 runs (spin-polarised): from 3 s (128 atoms, 4 k-points) to 4 s (160 atoms, 6 k-points) on one H100 GPU, summing to 33 s.", "r²SCAN+U single point, 12 runs (spin-polarised): from 48 s (96 atoms, 4 k-points) to 3.0 min (96 atoms, 2×2×2 k-mesh) on 4 vCPUs, summing to 22 min.", "r²SCAN+U single point, 17 runs (spin-polarised): from 14 s (128 atoms, 2 k-points) to 68 s (160 atoms, 4 k-points) on 16 vCPUs, summing to 9.5 min.", "PBEsol+U single point (32 atoms, 36 k-points, spin-polarised): 9 s on 4 vCPUs (AMD EPYC 9R45).", "PBEsol+U single point (32 atoms, 150 k-points, spin-polarised): 6 s on 16 vCPUs (AMD EPYC).", "PBEsol+U relaxation (32 atoms, 36 k-points, spin-polarised, 5 steps): 10 s on 4 vCPUs (AMD EPYC 9R45).", "PBEsol+U single point with band energies, 2 runs (32 atoms, 150 k-points, spin-polarised): 3 s (bands at 66 k-points) and 3 s (bands at 90 k-points) on one H100 GPU.", "PBEsol+U single point with band energies (32 atoms, 150 k-points, bands at 39 k-points, spin-polarised): 24 s on 16 vCPUs (Intel Xeon).", "PBEsol+U DFPT permittivity and Born charges with their ground state (32 atoms, 36 k-points, 144-point k-mesh for the field's response in a reduced basis, spin-polarised): 1.7 min on one H100 GPU.", "phono3py and FourPhonon, phonon Boltzmann transport with three-phonon scattering and randomly sampled four-phonon processes, after a fit of force constants to given forces (16 atoms, 405 three-phonon q-points): 2.2 min on 16 vCPUs (AMD EPYC).", "Together these used 4.7 vCPU-hours and 2.4 min of an H100."]}}